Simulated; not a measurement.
{"formula": "Pb3ZrTi2O9", "space_group": "Cm", "property": "point defect", "of": {"defect": "Tl on Pb's site", "site": ["Pb", "2a", 0.3346, 0, 0.3257]}, "method": {"name": "DD-RSH-CAM supercell at one k-point, with the atoms held where r²SCAN left them after a search in PBEsol, and corrected for its size", "program": "VASP 6.6.1, with our DFT code for the band gap and the permittivities, and pydefect 0.10.1 for the correction", "known_error": "Four deep acceptors' levels were 0.4 to 1.2 eV deeper than measured."}, "notes": ["Spin–orbit coupling is left out, and could move a level in the 6p shell of Tl by half an eV or more, though hardly one in its 6s shell.", "Only the nearest neighbours are listed, so longer bonds may be left out.", "The remaining notes are on the crystal's structure and ground state.", "The gap in r²SCAN is typically 20 to 30% too narrow, by our tests."], "structure": {"cell": {"a": 10.277, "b": 5.603, "c": 7.035, "beta": 85.87}, "sites": [["Pb", "2a", 0, 0, 0], ["Pb", "2a", 0.3346, 0, 0.3257], ["Pb", "2a", 0.6577, 0, 0.6918], ["Zr", "2a", 0.976, 0, 0.4957], ["Ti", "2a", 0.3055, 0, 0.8242], ["Ti", "2a", 0.6511, 0, 0.1651], ["O", "2a", 0.1192, 0, 0.6615], ["O", "2a", 0.4409, 0, -0.0332], ["O", "2a", 0.7878, 0, 0.3039], ["O", "4b", 0.0345, 0.2623, 0.297], ["O", "4b", 0.1962, 0.2527, -0.0254], ["O", "4b", 0.358, 0.2449, 0.6414]], "relaxed_in": "r²SCAN", "starting_structure": "a calculated one from the Materials Project"}, "values": {"host_band_gap_eV": 4.0, "stable_charges": [1, -1], "transition_levels": [{"charges": "+1/-1", "above_valence_band_eV": 0.92, "below_conduction_band_eV": 3.08}]}, "ground_state": {"method": "r²SCAN", "program": "our DFT code", "energy_above_hull_meV_per_atom": 20, "magnetic_order": "none"}, "notes_on_the_results": {"notes": ["Charges from +1 to −1 were calculated, in a supercell of 90 atoms whose images lie 10.3 Å apart. There, at one mean-value k-point, away from Γ, VASP relaxed eleven defect structures with PBEsol, and then, with r²SCAN, the best at each charge that the defect held. A relaxation stops, often at its first step in the second functional, once it is predicted to gain under 4 meV more in the first or 8 meV in the second, and that gain is counted. One that runs out of steps may have up to 50 meV left. The size correction (after Kumagai and Oba) uses a static permittivity of 22 to 172 by axis. Of three sites it is on the one that is lowest at a charge of −1, by 0.10 and 0.18 eV in PBEsol. Its other charges were started only there, and on another site its levels may differ.", "VASP then ran DD-RSH-CAM on four of the defect's structures and on the perfect cell, with the atoms held. Those are the states that were stable in r²SCAN or might become so, and the hybrid hasn't tested any other charge. The valence-band top is the perfect cell's highest level, moved by r²SCAN's step from its k-point to the true top, and the gap of 4.0 eV is DD-RSH-CAM's by our DFT code. These values leave out spin–orbit coupling, which narrows the ground state's gap by 0.03 eV. DD-RSH-CAM's share of exact exchange falls from 100% at short range to 17% at long range, which is the inverse of the crystal's electronic permittivity, and is half way between at 0.3 Å. Where a band edge is made of d levels whose shell isn't full, DD-RSH-CAM's gap can be far too wide: by 1 to 3 eV in the monoxides from MnO to NiO (Liu et al., 2020, J. Phys.: Condens. Matter 32, 015502). In our tests it is 0.7 eV too wide in TiO₂, whose shell is empty, and in LiCoO₂, whose cobalt has no moment, it is 6.5 eV where HSE06 gives 4.2.", "As the Fermi level rises through the gap, the defect's charge goes from +1 to −1. (+1/−1) lies 0.92 eV above the valence-band top and 3.08 eV below the conduction-band bottom. It takes more than one electron at once (negative U), and there the charge 0 lies 0.18 eV higher.", "Counting from the valence-band top, the study from r²SCAN's energies, in HSE06's gap of 3.4 eV, has (+1/−1) at 0.58 eV. That puts (+1/−1) 2.81 eV below HSE06's conduction-band bottom.", "At a charge of −1, it has 12 O at 2.79 to 3.19 Å, where Pb had 10 O at 2.44 to 3.26 Å. At a charge of +1, it has 7 O at 2.28 to 2.69 Å, where Pb had 7 O at 2.44 to 2.85 Å, and lies 0.3 Å off the site."]}, "run_times": {"this_property": ["Our DFT code, r²SCAN DFPT permittivity and Born charges with their ground state (15 atoms, 48 k-points, further k-points of its own for the field's response): 21 s on 16 vCPUs (AMD EPYC).", "Our DFT code, RPA@r²SCAN dielectric matrix at one q-point with its ground state (15 atoms, 4 k-points, 843 empty bands, 150 eV screening cutoff): 27 s on 16 vCPUs (Intel Xeon).", "Our DFT code, DD-RSH-CAM single point (15 atoms, 48 k-points): 46 s on 16 vCPUs (AMD EPYC).", "Our DFT code, DD-RSH-CAM's screened stand-in single point with band energies (15 atoms, 48 k-points, bands at 4 k-points): 73 s on 16 vCPUs (AMD EPYC).", "Our DFT code, r²SCAN single point (15 atoms, 48 k-points): 14 s on 4 vCPUs (Intel Xeon).", "Our DFT code, HSE06 single point with band energies (15 atoms, 48 k-points, bands at 4 k-points): 63 s on 16 vCPUs (AMD EPYC).", "Our DFT code, r²SCAN single point with band energies (15 atoms, 90 k-points, bands at 4 k-points): 22 s on 4 vCPUs (Intel Xeon).", "Our DFT code, r²SCAN DFPT Γ-point phonons, permittivity and Born charges with their ground state (15 atoms, 48 k-points, further k-points of its own for the field's response): 40 s on 16 vCPUs (AMD EPYC).", "Our DFT code, r²SCAN DFPT Γ-point phonons with their ground state (15 atoms, 240 k-points): 98 s on 16 vCPUs (AMD EPYC).", "pydefect, finite-size charge corrections, 19 runs: 2 to 7 s each on 4 vCPUs (AMD EPYC), summing to 68 s.", "Its runs, timed or not, include those on the perfect crystal, and the semilocal search for the defect's structures."]}}